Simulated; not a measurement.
{"formula": "KYVBr6", "space_group": "P-31c", "property": "band gap", "method": {"name": "HSE06, without phonons or spin–orbit coupling", "program": "dft", "known_error": "In our tests on 44 magnetic insulators of 3d metals, HSE06 missed the measured gap, mostly an edge of absorption, by 0.7 eV on average, and was usually too wide."}, "notes": ["The least direct gap is taken within one spin.", "HSE06's band edges were sought on its k-mesh, at points where the ground state's bands lie at or near their edges, and where its own levels pointed to a narrower gap. So a place that symmetry doesn't fix is usually taken from those bands, and is only rough.", "Excitations within a partly filled d shell can absorb light far below this gap.", "Coordinates of k are in the reciprocal axes of the conventional cell.", "The remaining notes are on the crystal's structure and ground state.", "r²SCAN+U+rVV10 can choose the wrong magnetic order, or give one to a crystal that really has none."], "caution": "The crystal's structure or ground state is in some doubt; see the notes after the results.", "values": {"band_gap_eV": 4.04, "gap_type": "between opposite spins", "valence_top_at": "near k = (0.52, −0.04, 0.35)", "conduction_bottom_at": "M", "least_direct_gap_eV": 4.1, "least_direct_gap_at": "M", "sizes_of_the_largest_moments_within_atomic_spheres_μB": {"V": 2.6}}, "structure": {"cell": {"a": 7.011, "c": 13.975}, "sites": [["K", "2b", 0, 0, 0], ["Y", "2c", "1/3", "2/3", 0.25], ["V", "2d", "2/3", "1/3", 0.25], ["Br", "12i", 0.0146, 0.3737, 0.6378]], "relaxed_in": "r²SCAN+U+rVV10 (U = 1 eV on V)", "starting_structure": "a calculated one from the Alexandria database"}, "ground_state": {"method": "r²SCAN+U+rVV10", "program": "dft", "energy_above_hull_meV_per_atom": 30, "band_gap_eV": 3.14, "magnetic_order": "ferromagnetic", "kind_of_order_is_decided_in_this_method": false}, "notes_on_the_results": {"notes": ["The valence top is in the majority spin, and the conduction bottom in the other.", "At their nearest, the two edges' k-points lie 0.16 Å⁻¹ apart.", "The remaining notes are on the crystal's structure and ground state.", "The magnetic order is undecided, since the lowest states are too close to rank with confidence. The spins lie 7.0 Å or more apart and hardly couple, so they would be paramagnetic at all but the lowest temperatures."]}, "run_times": {"this_property": ["HSE06 single point with band energies (18 atoms, 12 k-points, bands at 4 k-points, spin-polarised): 51 s on 16 vCPUs (AMD EPYC)."]}}